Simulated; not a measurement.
{"formula": "Ca2Cu4AuGe3", "space_group": "P-4m2", "property": "optical response and colour of a metal", "method": {"name": "r²SCAN", "program": "dft", "known_error": "In our tests on 21 metals, its reflectance near 633 nm missed the measured one by 4 percentage points in the median, but by 19 to 28 in copper, TiN and AuAl₂, and in an earlier test by 38 in VN."}, "notes": ["The spectrum is that of independent particles, without local fields or spin–orbit coupling. The free electrons' damping isn't calculated, but taken as 0.1 eV. The transitions between bands are smeared by 0.1 eV, and their lifetimes, which would smooth peaks and dips, are left out.", "A reflectance is a flat surface's at normal incidence, and the colour is that of its mirror reflection in daylight. They and ε are means over polarisations. The film is free-standing and has that mean ε, and the sunlight is AM1.5G. The sphere is far smaller than the wavelength, and a value for a range is a mean over photon energy.", "r²SCAN puts the filled d bands of Cu too high, so any transitions from them begin too low, in a true metal by some tenths of an eV.", "The lowest plasmon is taken as the first energy at which ε₁ rises through zero with an ε₂ under 2, or under 5 if that zero is sharp. The strongest peak of energy loss can lie far higher. Over 8 eV ε₁ often grazes zero, so the plasmon can be many eV wide, and another zero could have counted. Its energy hasn't been tested against measurement."], "structure": {"cell": {"a": 4.159, "c": 10.167}, "sites": [["Ca", "2g", 0, 0.5, 0.2432], ["Cu", "1a", 0, 0, 0], ["Cu", "1b", 0.5, 0.5, 0], ["Cu", "2g", 0, 0.5, 0.6411], ["Au", "1c", 0.5, 0.5, 0.5], ["Ge", "1d", 0, 0, 0.5], ["Ge", "2g", 0, 0.5, 0.8726]], "relaxed_in": "r²SCAN", "starting_structure": "a calculated one from the Alexandria database"}, "values": {"unscreened_plasma_energy_of_free_electrons_eV": 5.14, "least_unscreened_plasma_energy_over_polarisations_eV": 3.69, "polarisation_of_plasmon_and_onset": "across c", "lowest_plasmon_eV": 13.79, "interband_onset_eV": null, "reflectance_percent": {"450 nm": 49, "550 nm": 60, "633 nm": 68, "650 nm": 69}, "permittivity_at_633_nm": {"ε1": -11, "ε2": 12}, "interband_ε2": {"0.5 eV": 74, "0.75 eV": 46, "1 eV": 31, "1.25 eV": 25, "1.5 eV": 20, "2 eV": 11, "3 eV": 7.3, "5 eV": 6.2}, "plasmonic_quality_−ε1/ε2_at_633_nm": 0.89, "colour_CIELAB": {"L*": 82, "a*": 3, "b*": 12, "C*": 13}, "sunlight_absorbed_by_an_opaque_piece_percent": 34, "daylight_through_a_10_nm_film_percent": 40, "width_of_hyperbolic_range_eV": 0.0, "absorption_of_a_small_sphere_in_water_um2_per_um3": {"400 to 700 nm": 27, "700 to 1350 nm": 4.7}, "mean_interband_ε2_from_800_to_2500_nm": 36}, "ground_state": {"method": "r²SCAN", "program": "dft", "energy_above_hull_meV_per_atom": 78, "magnetic_order": "none"}, "notes_on_the_results": {"notes": ["The free electrons' plasma energy is 5.14 eV (5.7 across c and 3.7 along c). The plasmon is given for light polarised across c, where the crystal conducts best. With the transitions between bands, the lowest plasmon lies at 13.79 eV, where that polarisation's ε₁ rises through zero and ε₂, with the free electrons' part, is 0.74.", "For light polarised across c, the ε₂ of the transitions between bands is already over 1 at 0.3 eV, the lowest energy that is looked at, so no onset is given. A clear window, in which it stays under 1 just above the plasmon, is looked for only where the plasmon lies under 5 eV.", "At 633 nm, by axis, ε is −9.3 + 13i across c and −14 + 11i along c. Depending on the polarisation, it reflects 65% across c and 75% along c, a contrast of 10 points.", "The absorption of a small sphere of it in water has no strong, clear peak between 0.5 and 5 eV, but rises to 78 μm² per μm³ by 5 eV. The sphere's plasmon needs ε₁ near −3.5 and a small ε₂.", "From 2.90 eV to 4.36 eV, ε₁ is negative for one polarisation and positive for another. But to count as hyperbolic it has to be larger in size than ε₂ in both, and no such range is 0.05 eV wide. Within that stretch it comes nearest at 3.04 eV, where ε is −2.2 + 8.3i across c and 1.3 + 5.9i along c."]}, "run_times": {"this_property": ["r²SCAN single point with independent-particle optics (10 atoms, 384 k-points, 192-point k-mesh for the optics, 144 bands, k·p interpolation between the k-points): 2.2 min on 4 vCPUs (Intel Xeon)."]}}